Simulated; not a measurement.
{"subject": "Diffusion of one Ti adatom on Ta(110) under 3% of biaxial compression", "series": ["Adatoms on Ta(110) under 3% of biaxial compression, in which the adatom changes", "Ti adatoms on Ta(110), under strain, in which the biaxial strain changes"], "substrate": "The cell has Ta₆₄ and one adatom, in 11.07 × 11.07 Å at 109°, and is 22.5 Å high. It was cut from the bcc crystal (a = 3.294 Å in r²SCAN+rVV10), with close-packed rows along x, and its lowest 32 atoms are held. The clean slab was relaxed in each semilocal method, also from one random shake, which found nothing lower by over 0.02 eV. No other reconstruction was tried, whatever the real face does.", "method": {"r²SCAN+rVV10": "Plane-wave PAW in the DFT code, with a cutoff of 450 eV (the middle of a smooth one), 3 × 3 k-points centred on Γ, Gaussian smearing of 0.15 eV extrapolated to zero, and a dipole correction. Spin is collinear, with a free moment. Each site and saddle is converged to 0.03 eV/Å on DFT's own forces, and each saddle's DFT curvature along its path is negative or nearly zero, unless a doubt says otherwise. Forces had an SCF tolerance of 1e-6 eV an atom, which is looser than the default. Each energy had the default, and the program's search for lower electronic states.", "PBEsol": "Converged in the same way at its own lattice constant (-0.4%), with a cutoff of 420 eV. Its points began at r²SCAN+rVV10's, and it had no search of its own for other sites or paths.", "RPBE": "Converged in the same way at its own lattice constant (+1.4%), with a cutoff of 420 eV. Its points began at r²SCAN+rVV10's, and it had no search of its own for other sites or paths.", "search": "The learned potential PET-MAD-S v1.6.0 and then PET-OMat-S v1.0.0, corrected to this case's 12 r²SCAN+rVV10 points, proposed the structures. From 6 unlike places it found 1 site and traced 2 paths between sites, and 2 exchanges with one surface atom, of which DFT followed the lowest if it came within about 0.6 eV of the hops. Every energy here is DFT's, but which sites a saddle joins, and the stability of each point in other directions, rest on that corrected potential. An exchange that DFT didn't follow can still end far below the adatom's lowest site.", "left_out": "The energies have no zero-point or thermal part, and no spin–orbit coupling. The cell is neutral, and the surface has no defects but those named."}, "known_errors": ["No measurement on a strained, capped, alloyed or partly covered metal was compared. Against 87 measured barriers on flat faces, mostly of metals, r²SCAN+rVV10's median error is 26% (0.08 eV), more often too high than too low, which misses our mark of 20%. Between cases that share an adatom or a substrate and differ by over 0.1 eV, it has the right order in 169 of 186 pairs, with a mean error of 47% of the mean difference. The measurements have errors too, and those of different laboratories sometimes differ severalfold. On the 67 that all three have, the median errors are 25% in r²SCAN+rVV10, 26% in PBEsol and 19% in RPBE.", "Against 26 measured adsorption energies of metal atoms, nearly all on metals, r²SCAN+rVV10's median error is 26% (0.53 eV; always guessing the measured median gives 15%), and it binds too strongly in 21. That misses our mark of 10%.", "A harder search from other starts, begun on another potential, was made for 24 random cases of this sort. It changed none of 31 barriers by over 0.03 eV, and 2 more had a value in only one of the searches. Rearranged structures are only met by chance, and it met one over 0.1 eV below the usual search's lowest in 1 of those cases. In one its lowest site was 1.6 eV (20%) higher.", "In 15 random cases on flat metals, two more layers with a finer k-mesh and more vacuum changed barriers by a mean of 0.01 eV (2% of their mean size) and at most 0.03 eV, and adsorption energies by a mean of 0.04 eV (1% or less of their mean size) and at most 0.14 eV. In 1 case the larger cell gave no barrier. In one more the two cells' lowest sites were unlike structures, 2.8 eV apart.", "In 11 random cases on flat metals, a wider cell changed barriers by a mean of 0.01 eV (3% of their mean size) and at most 0.07 eV, and adsorption energies by a mean of 0.04 eV (1% of their mean size) and at most 0.11 eV. In one more the two cells' lowest sites were unlike structures, 1.1 eV apart."], "meanings": "An adsorption energy is from the clean slab and the free atom, and is negative where the atom binds. A barrier for hopping is the highest saddle on the lowest route that was found from the adatom's lowest site to a copy of it, less that site's energy. A structure counts as rearranged, and not as a site, if an atom of the slab has left its place, or if the adatom lies over 2 Å below where it would touch the slab from above (by covalent radii).", "energies_eV": {"barrier for hopping, in the easiest direction": {"r²SCAN+rVV10": 0.111, "PBEsol": 0.236, "RPBE": 0.176}, "adsorption energy": {"r²SCAN+rVV10": -4.653, "PBEsol": -5.313, "RPBE": -4.456}}, "agreement_between_methods": ["The barrier for hopping spans 0.125 eV among these 3 methods, or 72% of their mean size.", "The adsorption energy spans 0.857 eV among these 3 methods, or 18% of their mean size.", "They agree on the sign of each energy that more than one of them gives."], "rates_per_second": {"about": "At 25, 100, 250 and 400 °C, for crossing one copy of that saddle from the site that its barrier counts from, by transition-state theory with no tunnelling or recrossing. Every method takes r²SCAN+rVV10's prefactors, which treat the adatom alone, on a held slab, as a quantum harmonic oscillator. The prefactors haven't been checked against measurements, and an error of 0.1 eV in a barrier changes a rate 49-fold at 25 °C and 5.6-fold at 400 °C.", "hopping, in the easiest direction": {"prefactor": "1.8e12, 1.8e12, 1.8e12, 1.8e12 (from vibrations of 1.5, 3.4 and 6.1 THz at the site, and 2.8 and 6.2 THz across the saddle)", "note": "The barrier is under 3 kT from 250 °C in r²SCAN+rVV10. The motion is then no longer by separate hops, and the rate is only a scale.", "r²SCAN+rVV10": "2.4e10, 5.8e10, 1.6e11, 2.7e11", "PBEsol": "1.9e8, 1.2e9, 9.7e9, 3.1e10", "RPBE": "1.9e9, 7.7e9, 3.7e10, 8.8e10", "fastest_over_slowest": "1.3e2, 49, 16, 8.6"}}, "routes_in_r²SCAN+rVV10": {"barrier for hopping, in the easiest direction": "Routes of this height span the whole plane. On the corrected potential one of them has 1 move, of 2.8 Å, and advances by (2.8, 0.0) Å."}, "sites_and_saddles_in_r²SCAN+rVV10": {"lowest site": {"place": "a long bridge (the lattice's own site)", "nearest_neighbours_A": "2 Ta at 2.65, 1 Ta at 3.01, 1 Ta at 3.02", "height_over_the_clean_slab's_outermost_atom_A": 2.02, "most_displaced_atom_of_the_slab": "Ta, by 0.08 Å", "adatom's_Bader_charge_e": 0.58, "adatom's_Hirshfeld_moment_muB": 1.66, "cell's_moment_muB": 2.07, "change_in_the_work_function_eV": -0.71, "atoms_around_the_adatom_A": "Ti 0.00 0.00 0.00; Ta -0.95 -1.34 -2.08; Ta 0.95 1.35 -2.08; Ta 1.86 -1.31 -1.97; Ta -1.86 1.32 -1.97; Ta 3.70 1.28 -1.98; Ta 0.02 -3.91 -1.98; Ta -3.70 -1.28 -1.98; Ta -0.03 3.92 -1.98; Ta 0.00 0.00 -4.40"}, "saddle of the hop": {"energy_over_the_lowest_site_eV": 0.111, "place": "a short bridge", "nearest_neighbours_A": "1 Ta at 2.61, 1 Ta at 2.62", "height_over_the_clean_slab's_outermost_atom_A": 2.08, "most_displaced_atom_of_the_slab": "Ta, by 0.12 Å", "adatom's_Bader_charge_e": 0.59, "adatom's_Hirshfeld_moment_muB": 1.69, "cell's_moment_muB": 1.34, "change_in_the_work_function_eV": -0.76, "adatom's_rough_share_of_the_motion_along_the_path": 0.95, "atoms_around_the_adatom_A": "Ti 0.00 0.00 0.00; Ta -0.51 1.36 -2.17; Ta 0.53 -1.38 -2.16; Ta -2.25 -1.25 -2.02; Ta 2.27 1.24 -2.02; Ta -3.26 1.29 -2.04; Ta 3.29 -1.31 -2.04"}}, "clean_surface": {"work_function_eV": {"r²SCAN+rVV10": 5.13, "PBEsol": 4.97, "RPBE": 4.76}, "top_layer's_d_band_centre_from_the_Fermi_level_eV": {"r²SCAN+rVV10": {"Ta": 1.27}}}, "free_atom": {"moment_muB": {"r²SCAN+rVV10": 4.0, "PBEsol": 4.0, "RPBE": 3.7}, "note": "Each is that method's lowest state, while the real atom has 2 unpaired electrons (by ASE's table)."}, "notes_on_the_results": {"doubts": ["The methods give the adatom unlike spins at its lowest site, with 1.7 μB in r²SCAN+rVV10, 0.5 μB in PBEsol and 1.2 μB in RPBE."]}, "run_times": ["r²SCAN+rVV10 relaxation of a bulk metal in the DFT code (1 atoms): 12 s on 8 vCPUs (AMD EPYC).", "r²SCAN+rVV10 relaxation of a clean slab (64 atoms): 727 s on 16 vCPUs (AMD EPYC).", "search for sites and paths on the learned potential PET-MAD-S v1.6.0 (65 atoms): 171 s on 8 vCPUs (AMD EPYC).", "r²SCAN+rVV10 single points that steer the search in the DFT code, 3 runs (65 atoms): 26 to 28 s each on one H100.", "search for sites and paths on the learned potential PET-OMat-S v1.0.0, corrected to the DFT points so far, 2 runs (65 atoms): 104 to 199 s each on 8 vCPUs (AMD EPYC, Intel Xeon).", "r²SCAN+rVV10 points that settle a minimum, and its search for lower states, in the DFT code (65 atoms): 54 s on one H100.", "r²SCAN+rVV10 points that settle a saddle, and its search for lower states, in the DFT code (65 atoms): 62 s on one H100.", "r²SCAN+rVV10 single point of a clean slab, with the search for lower states, in the DFT code (64 atoms): 2,600 s on 16 vCPUs (Intel Xeon).", "r²SCAN+rVV10 states of a free atom in the DFT code (1 atoms): 146 s on 8 vCPUs (AMD EPYC).", "r²SCAN+rVV10 single points for the adatom's vibrations in the DFT code, 2 runs (65 atoms): 47 to 53 s each on one H100.", "PBEsol relaxation of a bulk metal in the DFT code (1 atoms): 8 s on 8 vCPUs (AMD EPYC).", "PBEsol relaxation of a clean slab, 2 runs (64 atoms): 57 to 420 s each on 16 vCPUs (AMD EPYC, AMD EPYC 9755).", "PBEsol single point of a clean slab, with the search for lower states, in the DFT code (64 atoms): 898 s on 16 vCPUs (AMD EPYC 9755).", "PBEsol states of a free atom in the DFT code (1 atoms): 24 s on 8 vCPUs (AMD EPYC).", "PBEsol points that settle a minimum, and its search for lower states, in the DFT code (65 atoms): 39 s on one H100.", "PBEsol points that settle a saddle, and its search for lower states, in the DFT code (65 atoms): 57 s on one H100.", "RPBE relaxation of a bulk metal in the DFT code (1 atoms): 9 s on 8 vCPUs (AMD EPYC).", "RPBE relaxation of a clean slab, 2 runs (64 atoms): 37 to 647 s each on 16 vCPUs (AMD EPYC, Intel Xeon).", "RPBE single point of a clean slab, with the search for lower states, in the DFT code (64 atoms): 1,625 s on 16 vCPUs (Intel Xeon).", "RPBE states of a free atom in the DFT code (1 atoms): 65 s on 8 vCPUs (AMD EPYC).", "RPBE points that settle a minimum, and its search for lower states, in the DFT code (65 atoms): 36 s on one H100.", "RPBE points that settle a saddle, and its search for lower states, in the DFT code (65 atoms): 48 s on one H100."]}